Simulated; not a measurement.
{"formula": "C18H17N3S2", "space_group": "P2_1", "property": "effective masses", "method": {"name": "r²SCAN+rVV10 without spin–orbit coupling or phonons, as the bare bands' conductivity masses, averaged over each edge's carriers at 300 K", "program": "The DFT code and BoltzTraP2 26.3.1"}, "notes": ["A carrier's mass is the harmonic mean over directions.", "The distance to the next band is the least at one k-point, among the states within 0.1 eV of the edge.", "A density-of-states mass gives the effective density of states at 300 K, and can lie under the conductivity mass where a band isn't parabolic.", "Values are capped at 50 mₑ. A heavier mass is only rough, and the interpolation's noise can make it far too light.", "Coordinates of k are in the reciprocal axes of the conventional cell.", "The remaining notes are on the crystal's structure and ground state.", "In a crystal of molecules, the gap in r²SCAN+rVV10 was typically 35 to 45% narrower than by G₀W₀ in our tests."], "structure": {"cell": {"a": 10.568, "b": 6.028, "c": 13.355, "beta": 112.44}, "sites": [["C", "2a", 0.0168, 0, 0.1242], ["C", "2a", 0.0299, 0.6248, 0.1892], ["C", "2a", 0.0888, 0.8332, 0.1952], ["C", "2a", 0.1054, 0.0346, 0.5558], ["C", "2a", 0.1004, 0.0837, 0.8882], ["C", "2a", 0.1128, 0.4581, 0.9532], ["C", "2a", 0.1334, 0.0321, 0.4612], ["C", "2a", 0.156, 0.2016, 0.6324], ["C", "2a", 0.1729, 0.2496, 0.96], ["C", "2a", 0.2133, 0.1948, 0.4406], ["C", "2a", 0.2323, 0.3677, 0.6098], ["C", "2a", 0.2633, 0.3673, 0.5156], ["C", "2a", 0.2696, 0.6261, 0.766], ["C", "2a", 0.3134, 0.2028, 0.0426], ["C", "2a", 0.3402, 0.5669, 0.52], ["C", "2a", 0.3493, 0.6772, 0.614], ["C", "2a", 0.392, 0.6511, 0.4439], ["C", "2a", 0.4184, 0.5367, 0.1957], ["H", "2a", 0.0434, 0.9034, 0.5691], ["H", "2a", 0.0622, 0.1626, 0.1281], ["H", "2a", 0.0861, 0.4947, 0.2444], ["H", "2a", 0.0929, 0.8981, 0.4038], ["H", "2a", 0.135, 0.2044, 0.7057], ["H", "2a", 0.1464, 0.9208, 0.8936], ["H", "2a", 0.1671, 0.5874, 0.0098], ["H", "2a", 0.1905, 0.8655, 0.2548], ["H", "2a", 0.1606, 0.6357, 0.7512], ["H", "2a", 0.2353, 0.1916, 0.3678], ["H", "2a", 0.3167, 0.7883, 0.7907], ["H", "2a", 0.3187, 0.5063, 0.8305], ["H", "2a", 0.3386, 0.0267, 0.046], ["H", "2a", 0.3923, 0.296, 0.026], ["H", "2a", 0.3931, 0.8371, 0.6433], ["H", "2a", 0.442, 0.8135, 0.46], ["H", "2a", 0.4801, 0.7855, 0.3072], ["N", "2a", 0.2866, 0.5589, 0.6678], ["N", "2a", 0.3802, 0.5385, 0.3581], ["N", "2a", 0.4316, 0.6356, 0.2896], ["S", "2a", 0.3332, 0.2796, 0.1788], ["S", "2a", 0.4827, 0.6515, 0.1121]], "relaxed_in": "r²SCAN+rVV10", "starting_structure": "a measured one from the Crystallography Open Database"}, "values": {"electron_mass_mₑ": 9.7, "electron_masses_by_direction_mₑ": {"at 3° from c": 4.7, "along b": 12, "at 3° from the normal to the bc plane": "over 50"}, "electron_density_of_states_mass_mₑ": 6.9, "effective_density_of_conduction_states_at_300_K_per_cm3": 4.5e+20, "conduction_bottom_at": "zone-boundary point k = (0.5, 0, −0.5)", "distance_to_the_next_conduction_band_eV": 0.0, "hole_mass_mₑ": 11, "hole_masses_by_direction_mₑ": {"along b": 7.8, "at 8° from a": 8.7, "at 8° from the normal to the ab plane": 36}, "hole_density_of_states_mass_mₑ": 7.1, "effective_density_of_valence_states_at_300_K_per_cm3": 4.7e+20, "valence_top_at": "Γ", "distance_to_the_next_valence_band_eV": 0.0}, "ground_state": {"method": "r²SCAN+rVV10", "program": "dft", "energy_above_hull_meV_per_atom": 206, "magnetic_order": "none"}, "notes_on_the_results": {"notes": ["Electrons, whose edge lies at the zone-boundary point k = (0.5, 0, −0.5): 4.68 mₑ at 3° from c, 12.5 along b and 59 at 3° from the normal to the bc plane, with a harmonic mean of 9.67. Their density-of-states mass, with all bands and valleys, is 6.86 mₑ. At the edge's own wavevector, the next band lies 0.15 eV higher. Among the states within 0.1 eV of the edge, that vertical distance falls to zero."], "on_the_method": {"known_error": "We have no test on crystals of molecules or on bands as narrow as its electrons' and holes', whose masses depend strongly on the functional, and whose real carriers often hop as small polarons."}}, "run_times": {"this_property": ["r²SCAN+rVV10 single point with band energies, 5 runs (80 atoms, 12 k-points): from 50 s (bands at 25 k-points) to 5.8 min (bands at 161 k-points) on 16 vCPUs, summing to 14 min.", "BoltzTraP2, band interpolation and Boltzmann transport (80 atoms, 5 bands, 213 irreducible k-points): 3 s on 4 vCPUs (AMD EPYC).", "Together these used 3.7 vCPU-hours."]}}